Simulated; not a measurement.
{"property": "adsorption energy", "adsorbate": "Zr(NEtMe)4", "adsorbate_name": "tetrakis(ethylmethylamido)zirconium", "adsorbate_formula": "C12H32N4Zr", "surface": "TiN(111), with a full layer of NH in the places of the next N", "series": ["Adsorption of compounds of Zr on TiN(111), with a full layer of NH in the places of the next N, changing the ligands", "Adsorption of Zr(NEtMe)4 on NHx-ended nitrides, changing the nitride", "Adsorption of Zr(NEtMe)4 on TiN(111), changing how the surface is ended"], "definition": "The energy of the slab with one adsorbate, less those of the relaxed clean slab and the free adsorbate, so that a negative one means binding. It has no zero-point, thermal or spin–orbit term.", "method": "Plane-wave PAW DFT, with a dipole correction and Gaussian smearing of 0.2 eV, extrapolated to none. r²SCAN+rVV10 relaxed the slabs at a cutoff of 570 eV with a shifted 2×2 mesh, and their energies are single points with a shifted 3×3 mesh. rev-vdW-DF2 and vdW-DF2 each relaxed the lowest structure and its references again, with no search of its own (so a looser form may be lower in it) and with the slab scaled to its own lattice, at 510 eV (570 for vdW-DF2). The free adsorbate is in a box, at Γ with 0.01 eV of smearing, relaxed from a conformer that the learned potential OrbMol chose. The DFT code's cutoffs are the middle of a smooth edge, and its single points have its search for lower electronic states. The slab's runs have no spin.", "slab": "The slab was cut from the bulk crystal, with 7 atomic layers, of which 4 are Ti. The lowest 3 are held at the bulk's places. A held layer of O covers its back. Its pattern was then repeated in a wider cell. Its cell has 76 Ti, 76 N, 19 H and 19 O, and one adsorbate on one side, which is 0.68 per nm².", "search": "The learned potential PET-MAD with D3 and another learned potential proposed poses from 240 starts and 48 further moves. DFT took a few steps in 10 trials, and went on to relax 4. The search was for the whole molecule, and didn't look for its reactions, whose products may lie much lower. Starts were put in contact, so a barrier may lie between the gas and a structure here.", "known_errors": "This sort of face wasn't checked against measurements. On others r²SCAN+rVV10 mostly bound small adsorbates too strongly, with mean errors of 23% for atoms, radicals and CO on bare metals, 31% for other molecules there and 41% on bare conducting compounds. Against the RPA on its own structures, on Cu, Ru, Mo and TiN, r²SCAN+rVV10 bound molecules more strongly by 0.42 eV on average (44%, in 38 cases), and atoms and radicals by 0.45 eV (12%, in 17). rev-vdW-DF2 did so by 21% and 13%. In 70 random cases, two searches that were at least as thorough as this one differed by over 0.05 eV in five (by up to 1.2 eV, or about 50%), and in a sixth only one of them found a minimum with the molecule whole. So a lower structure is missed in a few per cent or more. In 25 cases, 1.3 to 2 times the area moved the energy by 0.02 eV on average (1%), and 0.19 at most. On ten metallic faces two more held layers moved CO's and O's energies by 0.06 eV on average (2%), and by 0.13 at most.", "notes": ["The full, ordered layer is an idealised ending."], "adsorption_energy_eV": {"r²SCAN+rVV10": -0.98, "rev-vdW-DF2": -0.82, "vdW-DF2": -0.87}, "agreement": "The 3 functionals agree on the sign. They span 0.16 eV, or 16% of r²SCAN+rVV10's value.", "log10_of_the_desorption_rate_per_s": {"about": "Only an estimate, which takes the binding energy for the barrier. Its prefactor of 1e16 per second is assumed, and could be off by two or three powers of ten. Each 0.1 eV of error in the energy is about another, and r²SCAN+rVV10 mostly binds too strongly, so the true rate is probably higher, and may lie outside the range. A reaction may come first.", "150 °C": {"r²SCAN+rVV10": 4, "range_over_the_functionals": [4, 6]}, "300 °C": {"r²SCAN+rVV10": 7, "range_over_the_functionals": [7, 9]}}, "in_r²SCAN+rVV10": {"geometry": {"about": "A bond here is a distance within 0.4 Å of the sum of two covalent radii, or 0.3 Å with H.", "binding": "No atom of it is within bonding distance of the surface, and it has no ordinary hydrogen bond.", "pair_that_comes_nearest_to_a_bond_ang": {"adsorbate H to surface H": 2.04}, "height_of_its_lowest_C_over_the_outermost_N_ang": 3.12, "its_most_changed_bonds_free_and_adsorbed_ang": {"Zr–N": [[2.076, 2.061], [2.072, 2.086], [2.063, 2.058], [2.054, 2.054]], "C–H": [[1.091, 1.102], [1.104, 1.094], [1.095, 1.105], [1.104, 1.097]]}, "largest_move_in_the_slab_but_for_H_ang": {"Ti": 0.02}, "shortest_distance_to_its_periodic_images_ang": 4.16}, "parts_of_the_energy_eV": {"straining_the_slab": 0.03, "straining_the_adsorbate": 0.1, "between_its_periodic_images_without_the_slab": -0.02, "joining_the_two_in_those_shapes": -1.09}, "rVV10's_term_within_the_whole_eV": -0.81, "bader_charges_e": {"net_on_the_adsorbate's_atoms": 0.0}, "dipole_of_the_free_adsorbate_debye": 0.41, "work_function_clean_and_covered_eV": [2.49, 2.52], "other_relaxed_structures": [{"binding": "No atom of it is within bonding distance of the surface, and it has no ordinary hydrogen bond.", "energy_from_the_same_zero_eV": -0.95}], "structure": {"about": "In Å, from the slab's nearest atom, with z along the outward normal.", "cell_ang": [[13.02, 0.0, 0.0], [-6.51, 11.276, 0.0], [0.0, 0.0, 34.0]], "adsorbate": ["Zr -0.17 -1.55 3.25", "C 0.51 2.62 4.12", "C 1.01 1.21 4.41", "N 0.80 0.26 3.34", "C 1.53 0.59 2.13", "H 1.05 3.07 3.28", "H -0.55 2.61 3.86", "H 0.65 3.27 4.99", "H 0.51 0.83 5.30", "H 2.09 1.26 4.65", "H 1.47 -0.24 1.40", "H 1.13 1.47 1.61", "H 2.60 0.76 2.32", "C -1.93 -0.91 6.97", "C -1.80 -2.02 5.93", "N -0.54 -2.01 5.22", "C 0.58 -2.47 6.02", "H -1.85 0.07 6.50", "H -1.16 -0.98 7.74", "H -2.90 -0.96 7.48", "H -1.95 -2.99 6.43", "H -2.61 -1.91 5.20", "H 0.78 -1.81 6.88", "H 1.49 -2.50 5.42", "H 0.41 -3.49 6.41", "C -2.59 0.92 2.51", "C -3.09 -0.49 2.21", "N -2.08 -1.49 2.48", "C -2.61 -2.84 2.40", "H -1.68 1.14 1.94", "H -2.34 1.02 3.57", "H -3.35 1.66 2.26", "H -3.98 -0.69 2.82", "H -3.41 -0.54 1.16", "H -1.86 -3.58 2.73", "H -2.91 -3.13 1.38", "H -3.49 -2.98 3.06", "C 0.82 -5.36 3.29", "C 0.83 -4.38 2.12", "N 1.11 -3.01 2.50", "C 2.54 -2.77 2.66", "H 0.63 -6.38 2.94", "H 0.04 -5.09 4.01", "H 1.78 -5.36 3.82", "H -0.13 -4.43 1.60", "H 1.57 -4.71 1.37", "H 3.07 -2.87 1.70", "H 3.01 -3.47 3.36", "H 2.73 -1.76 3.03"], "nearest_atoms_of_the_slab": ["H 0.00 0.00 0.00", "H 0.77 -6.00 0.00", "H -5.12 -0.61 0.01", "H -2.15 -1.75 0.00", "H 2.53 1.78 0.01", "H 3.22 -4.19 0.01", "H -2.63 1.20 0.00", "H 2.88 -1.23 0.01", "H 0.50 -2.92 0.02", "H -4.73 -3.59 0.02", "H -1.95 -4.80 0.01", "H -0.26 2.96 0.02", "N -5.05 -0.61 -1.00", "N -2.29 -1.79 -1.00", "N 0.09 -0.02 -1.01", "N 0.78 -5.96 -1.01", "N -2.64 1.17 -1.02", "N 3.18 -4.17 -1.00", "N 2.84 -1.21 -1.00", "N 2.50 1.76 -1.01", "N -4.70 -3.58 -1.00", "N 0.44 -2.98 -0.99", "N -1.96 -4.77 -1.00", "H 5.58 -2.39 0.01", "H -5.39 2.35 0.01", "N -0.25 2.95 -1.00", "H -2.98 4.13 0.01", "Ti 1.46 -4.37 -2.06"]}}, "as_the_other_functionals_relaxed_it": {"rev-vdW-DF2": {"lattice_longer_by_percent": 0.1, "distance_from_its_H_to_H_ang": 2.02}, "vdW-DF2": {"lattice_longer_by_percent": 2.5, "distance_from_its_H_to_H_ang": 2.06}}, "orbital_levels_from_the_vacuum_eV": {"about": "An empty level within 1.2 eV of the vacuum is left out.", "r²SCAN+rVV10": {"free_adsorbate": {"highest_filled": -4.65}}}, "runs_below": "They are those on the slab with its adsorbate, and any that ran out of memory. The references' had like inputs, and are left out with their warnings. The first steps were stopped after six on purpose, which the DFT code can call a failure.", "run_times": ["relaxations with a learned potential, and not DFT (239 atoms): 78 s on one shared H100.", "search for poses with the learned potential PET-MAD-S 1.6.0 and D3 (239 atoms): 4,989 s on 16 vCPUs (AMD EPYC).", "run in the DFT code that needed more memory, 8 runs: 203 to 611 s each on 8 vCPUs (AMD EPYC, Intel Xeon).", "r²SCAN+rVV10 first steps from several poses in the DFT code, 3 runs (239 atoms): 1,605 to 2,642 s each on 16 vCPUs (AMD EPYC, Intel Xeon).", "r²SCAN+rVV10 relaxation, 4 runs (239 atoms): 452 to 2,318 s each on 16 vCPUs (AMD EPYC).", "r²SCAN+rVV10 single point, 4 runs (239 atoms): 626 to 864 s each on 32 vCPUs (AMD EPYC, Intel Xeon).", "rev-vdW-DF2 relaxation (239 atoms): 1,174 s on 16 vCPUs (AMD EPYC).", "rev-vdW-DF2 single point (239 atoms): 127 s on 32 vCPUs (AMD EPYC).", "vdW-DF2 relaxation (239 atoms): 778 s on 16 vCPUs (AMD EPYC).", "vdW-DF2 single point (239 atoms): 126 s on 32 vCPUs (AMD EPYC)."]}